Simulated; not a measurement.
{"formula": "SrYCuSeS2", "space_group": "Cmcm", "property": "effective masses", "method": {"name": "r²SCAN without spin–orbit coupling or phonons, as the bare bands' conductivity masses, averaged over each edge's carriers at 300 K", "program": "The DFT code and BoltzTraP2 26.3.1", "known_error": "In our tests against HSE06 with spin–orbit coupling, r²SCAN's mean masses were 8% off for the electrons of 12 semiconductors and 13% off for the holes of nine, which were mostly too light."}, "notes": ["A carrier's mass is the harmonic mean over directions.", "The distance to the next band is the least at one k-point, among the states within 0.1 eV of the edge.", "Coordinates of k are in the reciprocal axes of the conventional cell.", "The remaining notes are on the crystal's structure and ground state.", "r²SCAN puts Cu's and Ag's filled d levels too high, so such a compound's gap is typically 0.6 to 1.1 eV too narrow, and can close."], "structure": {"cell": {"a": 3.974, "b": 13.28, "c": 10.52}, "sites": [["Sr", "4c", 0, 0.2379, 0.25], ["Y", "4a", 0, 0, 0], ["Cu", "4c", 0, 0.5276, 0.25], ["Se", "4c", 0, 0.9156, 0.25], ["S", "8f", 0, 0.3689, 0.5734]], "relaxed_in": "r²SCAN", "starting_structure": "a calculated one from the Open Quantum Materials Database"}, "values": {"electron_mass_mₑ": 0.71, "electron_masses_by_direction_mₑ": {"along a": 0.39, "along c": 1.1, "along b": 1.4}, "electron_density_of_states_mass_mₑ": 0.85, "effective_density_of_conduction_states_at_300_K_per_cm3": 2e+19, "conduction_bottom_at": "zone-boundary point k = (0, 1, 0)", "distance_to_the_next_conduction_band_eV": 0.39, "hole_mass_mₑ": 1.0, "hole_masses_by_direction_mₑ": {"along a": 0.53, "along c": 1.1, "along b": 5.2}, "hole_density_of_states_mass_mₑ": 1.4, "effective_density_of_valence_states_at_300_K_per_cm3": 4.2e+19, "valence_top_at": "Γ", "distance_to_the_next_valence_band_eV": 0.0}, "ground_state": {"method": "r²SCAN", "program": "dft", "energy_above_hull_meV_per_atom": 16, "magnetic_order": "none"}, "run_times": {"this_property": ["r²SCAN single point with band energies, 2 runs (12 atoms, 48 k-points): 16 s (bands at 24 k-points) and 22 s (bands at 50 k-points) on 4 vCPUs (AMD EPYC).", "r²SCAN single point with band energies, 4 runs (12 atoms, 48 k-points): from 10 s (bands at 125 k-points) to 26 s (bands at 320 k-points) on 16 vCPUs, summing to 70 s.", "BoltzTraP2, band interpolation and Boltzmann transport (12 atoms, 6 bands, 413 irreducible k-points): 14 s on 4 vCPUs (Intel Xeon).", "Together these used 22 vCPU-minutes."]}}